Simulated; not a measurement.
{"formula": "FeCoP6", "space_group": "C2/m", "property": "plasma frequency and Fermi velocity", "method": {"name": "r²SCAN", "program": "The DFT code and BoltzTraP2 26.3.1", "known_error": "In our tests on 28 metals, its plasma frequencies missed the measured ones by 13% in the median and were mostly too high, most of all in the magnets Fe and FeSn, at 1.7 and 2.6 times the measured."}, "notes": ["BoltzTraP2 interpolated the bands from 6913 irreducible k-points. The sums over the Fermi surface are at 300 K, without spin–orbit coupling. The plasma frequency is Drude's, unscreened. All electrons are taken to have one mean free path λ, which isn't calculated. Correlations that make electrons heavier are left out.", "These are the figures of the magnetic order that is given, and can change much with that order.", "The remaining notes are on the crystal's structure and ground state.", "r²SCAN puts the magnetic metals Cr, Fe and Co too low in energy beside many of their compounds, so one that has been made can seem unstable, most of all where that element is among its competing phases.", "r²SCAN can give a metal moments that are too large, or that the real one lacks, and can choose the wrong order."], "caution": "Some of these results are doubtful; see the notes after them.", "values": {"plasma_frequency_eV": 0.73, "rms_fermi_velocity_1e5_m_per_s": 2.62, "resistivity_times_mean_free_path_1e-16_ohm_m2": 258, "lowest_plasma_frequency_eV": 0.62, "highest_plasma_frequency_eV": 0.88, "resistivity_times_mean_free_path_along_best_axis_1e-16_ohm_m2": 190, "resistivity_times_mean_free_path_along_worst_axis_1e-16_ohm_m2": 347}, "structure": {"cell": {"a": 10.89, "b": 7.73, "c": 7.731, "beta": 134.72}, "sites": [["Fe", "4e", 0.25, 0.25, 0], ["Co", "4f", 0.25, 0.25, 0.5], ["P", "4i", 0.1465, 0, 0.7924], ["P", "4i", 0.1526, 0, 0.5079], ["P", "8j", -0.0009, 0.3547, 0.649], ["P", "8j", 0.1451, 0.1497, 0.1462]], "relaxed_in": "r²SCAN", "starting_structure": "a calculated one from the Alexandria database"}, "ground_state": {"method": "r²SCAN", "program": "dft", "energy_above_hull_meV_per_atom": 47, "magnetic_order": "antiferromagnetic", "kind_of_order_is_decided_in_this_method": false}, "notes_on_the_results": {"notes": ["The plasma frequency is 0.88 eV normal to the ab plane, 0.68 along b and 0.62 along a, with a root mean square of 0.73. On their own k-mesh, these sums have 0.043 states per eV and atom at the Fermi level.", "The resistivity times λ is 190 × 10⁻¹⁶ Ω m² at 2° from the normal to the ab plane, 286 at 2° from a and 347 along b, with a harmonic mean of 258.", "In this method it has few carriers, whose number rests on a slight overlap of the bands, so these figures are only rough.", "The remaining notes are on the crystal's structure and ground state.", "The magnetic order is undecided, since the lowest states are too close to rank with confidence.", "The ground state's bands, in r²SCAN, touch or overlap only slightly, and that functional can close a real gap."]}, "run_times": {"this_property": ["r²SCAN single point with band energies, 37 runs (32 atoms, 224 k-points, spin-polarised): from 72 s (bands at 52 k-points) to 3.5 min (bands at 364 k-points) on 16 vCPUs, summing to 82 min.", "BoltzTraP2, band interpolation and Boltzmann transport, 5 runs (32 atoms, 10 bands): from 2 s (52 irreducible k-points) to 25 s (2,465 irreducible k-points) on 4 vCPUs (AMD EPYC), summing to 37 s.", "BoltzTraP2, band interpolation and Boltzmann transport (32 atoms, 10 bands, 6,913 irreducible k-points): 2.7 min on 32 vCPUs (AMD EPYC).", "Together these used 23 vCPU-hours."]}}